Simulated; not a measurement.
{"formula": "Ru4CuGa5", "space_group": "P4/mmm", "property": "Mössbauer parameters", "of": {"nucleus": "99Ru"}, "method": {"name": "r²SCAN", "program": "dft", "known_error": "In our tests its isomer shifts missed 11 measured ones by 0.06 mm/s on average, of a range of 1.9."}, "notes": ["The parameters are for atoms at rest. Velocities are for the γ ray of 89.4 keV. The coupling is eQVzz, for the excited level's tabulated quadrupole moment Q of +231 mb (Stone, IAEA, INDC(NDS)-0833, 2021). A site's number counts its element's sites in the structure's order.", "The hyperfine field rests on the calculated magnetic order, leaves out its orbital and dipolar parts, which can be as large, and isn't given as a value. In our tests on two oxides, with parallel spins, it was 0.9 and 2.9 times the measured one.", "The isomer shift is against Ru metal, from the density at the nucleus by a straight line that is fitted to the measured shifts of 11 sites. Four of those are complex ions, which we calculated in salts of our own choice. We haven't compared this nucleus's calculated couplings with measured ones.", "The gradients are those of the magnetic state, whose order, uneven filling of the orbitals or slight distortion can give a site a gradient or an asymmetry that the structure's symmetry forbids."], "caution": "The crystal's structure or ground state is in some doubt; see the notes after the results.", "structure": {"cell": {"a": 3.041, "c": 14.535}, "sites": [["Ru", "2g", 0, 0, 0.1923], ["Ru", "2g", 0, 0, 0.3983], ["Cu", "1a", 0, 0, 0], ["Ga", "1d", 0.5, 0.5, 0.5], ["Ga", "2h", 0.5, 0.5, 0.1004], ["Ga", "2h", 0.5, 0.5, 0.2975]], "relaxed_in": "r²SCAN", "starting_structure": "a calculated one from the Alexandria database"}, "values": {"sites": {"Ru1": {"isomer_shift_mm_per_s": -0.6, "quadrupole_coupling_mm_per_s": 0.15, "Vzz_1e21_V_per_m2": 1.96, "asymmetry": 0, "Vzz_axis": "along c (towards a neighbouring Cu)", "contact_hyperfine_field_T": null}, "Ru2": {"isomer_shift_mm_per_s": -0.6, "quadrupole_coupling_mm_per_s": -0.08, "Vzz_1e21_V_per_m2": -1.02, "asymmetry": 0, "Vzz_axis": "along c", "contact_hyperfine_field_T": null}}, "mean_isomer_shift_mm_per_s": -0.6}, "ground_state": {"method": "r²SCAN", "program": "dft", "energy_above_hull_meV_per_atom": 49, "magnetic_order": "ferromagnetic", "kind_of_order_is_decided_in_this_method": false}, "notes_on_the_results": {"notes": ["At Ru1 the calculation gives a contact hyperfine field of −0.8 T, counted as positive along the crystal's net spin moment.", "At Ru2, a coarser mesh of k-points changes the quadrupole coupling by 0.01 mm/s.", "At Ru2 the calculation gives a contact hyperfine field of −3.3 T, counted as positive along the crystal's net spin moment.", "By Löwdin's projections, Ru1's d orbitals hold 7.59 electrons, and dxy + dx²−y² − (dxz + dyz)/2 − dz² is −0.02, with z along the axis of Vzz; Ru2's d orbitals hold 7.53 electrons, and dxy + dx²−y² − (dxz + dyz)/2 − dz² is 0.00, with z along the axis of Vzz. These counts move charge from anions to cations, so they compare only between sites with like neighbours, and to about 0.03 electron. A positive imbalance makes Vzz more positive, but uneven p orbitals, which aren't counted, often outweigh it.", "The remaining notes are on the crystal's structure and ground state.", "The magnetic order is undecided, since the lowest states are too close to rank with confidence. DFT often gives a metal weak moments that the real one lacks, so this one's may not be real."]}, "run_times": {"this_property": ["r²SCAN single point with electric field gradients, 2 runs (10 atoms, spin-polarised): 48 s (1,350 k-points) and 73 s (2,888 k-points) on 16 vCPUs (AMD EPYC).", "r²SCAN single point (10 atoms, 676 k-points, spin-polarised): 2.6 min on 4 vCPUs (AMD EPYC).", "Together these used 43 vCPU-minutes."]}}